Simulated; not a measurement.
{"formula": "V6CoGa", "space_group": "Pm-3", "property": "surface energy and work function", "of": {"face": "(1 1 0)", "terminations": ["half a plane of CoGa, with 2 V at 0.83 Å beneath it as cut", "half a plane of CoGa, with 2 V at 0.83 Å beneath it as cut"]}, "method": {"name": "r²SCAN on a slab", "program": "dft", "known_error": "In our r²SCAN tests, work functions were 0.2 eV too low on average and up to 0.7 (37 faces of 16 crystals), and five elements' mean surface energies within 21% of measurement; compounds' are untested."}, "notes": ["The slab has no spin, so any moment that Co would take up at the face is left out.", "The surface stress is rough: in our test on one face of a metal, it went from 0.8 to 1.9 N/m with the mesh and the thickness.", "The cut leaves half of one plane on each side, and a face that ends in a whole plane can have very different values.", "The cut breaks 32.3 V–V (2.27 to 2.87 Å), 19.4 V–Co (2.60 Å) and 19.4 V–Ga (2.63 Å) bonds per nm², for the two new faces together.", "The slab's two sides end in the same planes, but their atoms may lie differently, so its energy and stress are their means, and any pair of numbers has one for each.", "The slab is bare and stoichiometric. A learned potential (PET-OMat) chose its cut and starting positions, from which r²SCAN relaxed it, with its middle held. A reconstruction may have been missed, and no other thickness was tried.", "The remaining notes are on the crystal's structure and ground state.", "r²SCAN puts the magnetic metals Cr, Fe and Co too low in energy beside many of their compounds, so one that has been made can seem unstable, most of all where that element is among its competing phases."], "structure": {"cell": {"a": 4.681}, "sites": [["V", "6f", 0.2428, 0, 0.5], ["Co", "1a", 0, 0, 0], ["Ga", "1b", 0.5, 0.5, 0.5]], "relaxed_in": "r²SCAN", "starting_structure": "a calculated one from the Open Quantum Materials Database", "slab": {"atoms": 64, "thickness_A": 13.2, "surface_cell": {"a": 4.68, "b": 13.24, "gamma": 90.0}}}, "values": {"mean_surface_energy_J_per_m2": 2.99, "work_function_eV": [4.34, 4.43], "mean_tensile_surface_stress_averaged_over_directions_N_per_m": 2.8, "outer_atoms_move_out_from_slab_middle_A": [{"Co": -0.31, "Ga": 0.02}, {"Co": -0.32, "Ga": 0.01}]}, "ground_state": {"method": "r²SCAN", "program": "dft", "energy_above_hull_meV_per_atom": 37, "magnetic_order": "none"}, "notes_on_the_results": {"notes": ["Another cut of this face gives 3.0 J/m², as the mean of its two sides.", "Another cut of this face gives 2.98 J/m²."]}, "run_times": {"this_property": ["The learned potential PET-OMat, first guess at the structure, which DFT may not use (8 atoms): 9 s on 4 vCPUs (AMD EPYC).", "The learned potential PET-OMat, screening and relaxations of candidate slabs, 3 runs (at most 112 atoms): from 52 s (1 face) to 4.2 min (9 faces) on 16 vCPUs (AMD EPYC), summing to 5.9 min.", "r²SCAN relaxation in a fixed cell, 7 runs (cell with vacuum): from 27 s (32 atoms, 36 k-points, 6 steps) to 6.2 min (64 atoms, 24 k-points, 6 steps) on 16 vCPUs, summing to 15 min.", "r²SCAN single point, 10 runs: from 20 s (16 atoms, 1,008 k-points) to 3.7 min (64 atoms, 60 k-points, cell with vacuum) on 16 vCPUs, summing to 13 min.", "r²SCAN single point, 3 runs (8 atoms): from 72 s (2,016 k-points) to 2.8 min (1,944 k-points) on 4 vCPUs (Intel Xeon), summing to 5.8 min.", "Together these used 9.6 vCPU-hours.", "These runs were for 7 cuts of its faces together."]}}